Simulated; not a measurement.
{"formula": "CuTe", "space_group": "Pmmn", "property": "the elastic constants, and the bulk, shear and Young's moduli, in a hybrid", "method": {"name": "small strains in a hybrid, starting from the crystal as relaxed in B3LYP", "program": "dft", "run_in": "B3LYP", "as_run": ["The DFT code strained the relaxed crystal in B3LYP. Its stresses are corrected for a coarse k-mesh by runs of r²SCAN. r²SCAN has next to no gap there, so a second coarse mesh checks that correction. With unscreened exchange a metal's shear constants may be further off."], "by_quantity": ["elastic constant C₁₁, elastic constant C₁₂, elastic constant C₁₃, elastic constant C₃₃, elastic constant C₄₄, elastic constant C₆₆: B3LYP; from a calculation that gave no moduli"], "in_general": "The crystal is strained slightly along each independent direction, in the hybrid that relaxed it and its own magnetic order. Each cell's atoms are relaxed on a coarse k-mesh, and r²SCAN's change of stress on a fine one corrects for that, except in a magnetic or correlated insulator, or where a strain nearly closes r²SCAN's gap. The moduli are Hill's means at 0 K. The DFT code relaxes the crystal and each strained cell's atoms, and gives the stresses. Our own scripts combine them and fit the constants.", "caveats": ["Those differ slightly, which adds to the error of any difference between the runs, and can by itself fail a check."]}, "caution": "Some of these results are doubtful; see the notes after them.", "structure": {"origin_choice": 2, "cell": {"a": 3.288, "b": 4.163, "c": 10.824}, "sites": [["Cu", "2a", 0.25, 0.25, 0.0281], ["Te", "2b", 0.25, 0.75, 0.1779]], "relaxed_in": "B3LYP", "starting_structure": "a measured one from the Crystallography Open Database"}, "values": {"bulk_modulus_in_GPa": null, "shear_modulus_in_GPa": null, "Young's_modulus_in_GPa": null}, "notes_on_the_results": {"notes": ["The DFT code strained the relaxed crystal in B3LYP. Its stresses are corrected for a coarse k-mesh by runs of r²SCAN. r²SCAN has next to no gap there, so a second coarse mesh checks that correction. With unscreened exchange a metal's shear constants may be further off.", "Elastic constants in GPa (atoms relaxed under strains of about 2%, x along a and y in the plane of a and b): C₁₁ = 24.3, C₁₂ = 15.9, C₁₃ = 1.0, C₂₂ = 45.7, C₂₃ = −1.1, C₃₃ = 0.2, C₄₄ = 0.0, C₅₅ = 0.1, C₆₆ = 10.9.", "No moduli are given, since the strain ε₄ costs too little to tell whether the crystal is mechanically stable.", "A strain moves atoms by up to 0.07 Å, so a constant may depend on the strain's size.", "With 324 k-points on the coarse mesh in place of 192, it isn't clearly stable either."], "on_the_method": {"caveats": ["With 324 k-points on the coarse mesh in place of 192, it isn't clearly stable either.", "Its layers, chains or molecules are all but unbound in this functional, so its volume probably depends on where the relaxation stopped."]}}, "run_times": {"this_calculation": ["r²SCAN relaxation in a fixed cell for the elastic constants, 7 runs (4 atoms, 2,772 k-points): from 77 s to 4.2 min (both of those: 5 steps) on 16 vCPUs, summing to 16 min.", "B3LYP relaxation in a fixed cell for the elastic constants, 6 runs (4 atoms, 192 k-points): from 4.3 min to 8.4 min (both of those: 4 steps) on 16 vCPUs, summing to 39 min.", "r²SCAN single point for the elastic constants, 12 runs (4 atoms): from 12 s (192 k-points) to 20 s (324 k-points) on 4 vCPUs, summing to 3.3 min.", "r²SCAN single point for the elastic constants, 6 runs (4 atoms, 2,772 k-points): 16 to 31 s each on 16 vCPUs, summing to 2.4 min.", "B3LYP single point for the elastic constants, 6 runs (4 atoms, 324 k-points): 2.3 to 8.7 min each on 16 vCPUs (AMD EPYC), summing to 32 min.", "Together these used 24 vCPU-hours."]}}